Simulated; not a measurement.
{"formula": "NpP2O7", "space_group": "Pa-3", "property": "vacancy", "of": {"defect": "O vacancy", "site": ["O", "4b", 0.5, 0.5, 0.5], "charge": 0}, "method": {"name": "r²SCAN supercell, relaxed in a fixed cell", "program": "dft", "known_error": "In 25 pure metals the vacancy's energy was 0.3 eV from the measured one on average and up to 1.1 eV off, and O's in twelve oxides 0.8 eV and up to 1.9; no alloy or metallic compound was checked, and of magnetic compounds only two oxides, whose O vacancies were 0.3 and 0.9 eV too high."}, "notes": ["It is in a ferromagnetic supercell of 80 atoms that repeats every 12.5 Å.", "In the compound the chemical potential of O is at most its element's, and wherever it is lower, the vacancy costs less by as much.", "Only the neutral defect was calculated, though in a crystal with a gap a charged one may cost less.", "An element's sites are numbered in the order in which the structure lists them.", "The values leave out spin–orbit coupling.", "The remaining notes are on the crystal's structure and ground state.", "A partly filled 5f shell has several states in r²SCAN, and a calculation can end in one that is up to 0.1 eV per atom above the lowest, with another gap and another ranking of the magnetic orders.", "The ground state's moments on neptunium are the spins alone, without the orbital moments that spin–orbit coupling brings. The real moments on neptunium, and their order, may be quite different, or they may vanish.", "r²SCAN puts the filled 5f levels of neptunium too high and the empty ones too low, so the real gap may be much wider than r²SCAN's, as it was by 1.5 to 2 eV in our tests of three dioxides.", "With spin–orbit coupling a gap in r²SCAN is usually too narrow, so it needn't be nearer the real one than the gap without.", "r²SCAN can choose the wrong magnetic order, or give one to a crystal that really has none."], "caution": "Some of these results are doubtful; see the notes after them.", "values": {"formation_energy_with_its_atom_put_in_its_element_eV": 4.04, "the_same_with_no_atom_moved_eV": 5.46, "element_as": "O₂ molecules", "change_of_net_moment_muB": 0.0}, "structure": {"cell": {"a": 8.819}, "sites": [["Np", "4a", 0, 0, 0], ["P", "8c", 0.3969, 0.3969, 0.3969], ["O", "4b", 0.5, 0.5, 0.5], ["O", "24d", 0.0552, 0.7345, 0.4255]], "relaxed_in": "r²SCAN", "starting_structure": "a guess, made by putting other elements into another crystal's structure, and relaxing or resizing it with learned potentials"}, "ground_state": {"method": "r²SCAN", "program": "dft", "energy_above_hull_meV_per_atom": 20, "magnetic_order": "ferromagnetic", "kind_of_order_is_decided_in_this_method": false}, "notes_on_the_results": {"notes": ["Another defect let the crystal relax to a form that is 5 meV per atom lower, so the crystal is unstable at 0 K, and these numbers are for the undistorted form.", "Of the sites that DFT relaxed, the cheapest is O1.", "Relaxing moves the nearest atoms: 2 P by 0.42 Å inwards. The distances that shorten by 0.4 Å or more, to under 3.6 Å, are 1 P–P from 3.15 to 2.31 Å, 6 O–P from 3.87 to 3.14 Å and 6 O–O from 4.28 to 3.56 Å.", "The crystal's gap in r²SCAN is 1.72 eV, and the vacancy leaves no level deep in it, and no free electrons or holes. Its filled levels lie in the valence band or near it, so any electrons that it frees lie that low, which doesn't rule out a deep donor.", "A learned potential (PET-OMat) finds the crystal itself ready to distort, which may be its own error, so DFT started from the undistorted crystal. Other minima weren't looked for, and one may be lower. Also relaxed: O2, 0.25 eV higher (its largest move is O's 0.40 Å).", "The supercell may have ended in another state of the 5f electrons than the perfect crystal, which would shift this energy.", "The remaining notes are on the crystal's structure and ground state.", "The crystal lies 20 meV per atom above another structure of this formula, one built by analogy with a form of HfP₂O₇, in space group P2_1/c.", "The magnetic order is undecided, since the lowest states are too close to rank with confidence.", "The gap depends on the order: in r²SCAN and on the same k-points, another state, with opposed spins and no net moment, has a gap that is 0.11 eV wider.", "The ground state's band edges weren't searched for again with spin–orbit coupling, so its gap with that may be too wide."]}, "run_times": {"this_property": ["The learned potential PET-OMat, relaxations of a supercell with a vacancy (79 atoms, 2 defect positions): 4.2 min on 16 vCPUs (Intel Xeon).", "r²SCAN relaxation in a fixed cell, 3 runs (2×2×2 k-mesh, spin-polarised): from 6.8 min (80 atoms, 5 steps) to 67 min (79 atoms, 15 steps) on 16 vCPUs (Intel Xeon), summing to 86 min.", "r²SCAN single point, 3 runs (spin-polarised): from 72 s (40 atoms, 32 k-points) to 26 min (79 atoms, 16 k-points) on 16 vCPUs (Intel Xeon), summing to 31 min.", "r²SCAN single point (40 atoms, 16 k-points, spin-polarised): 3.9 min on 4 vCPUs (Intel Xeon).", "Together these used 32 vCPU-hours.", "Its runs, timed or not, include those on the perfect crystal, but not any shared ones behind its element's energy."]}}